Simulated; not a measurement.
{"formula": "TiTaSe4", "space_group": "C2/m", "property": "relaxed structure and formation energy", "method": {"name": "r²SCAN+rVV10", "program": "dft", "known_error": "On layered crystals in our tests, it missed measured formation enthalpies by 0.08 eV per atom and volumes by 1.9% on average. Its competing phases and elements may have used any of our builds. Put on one zero, their energies agreed within 0.13 meV per atom in nine of ten, but about one magnetic run in fifty ended in another state."}, "notes": ["A learned potential took the relaxation's first steps, and DFT finished it. No distortion of lower symmetry was looked for, except any that an order of spins or orbitals brings, so the crystal may be unstable against one.", "The values with spin–orbit coupling rest on a further run, with no atom moved. All the others leave it out.", "The hull is built from a list of measured and predicted phases of these elements, in the same method. Most of those were relaxed by a learned potential and then loosely by DFT, which in a few left the potential's cell as it was.", "In our tests the cohesive energies of 22 transition metals missed by 0.4 eV per atom on average, and a compound carries its elements' errors in proportion.", "The states at the Fermi level are averaged over about 0.1 eV.", "A label such as Se1 counts that element's sites, in the structure's order.", "The formation energy is relative to ω-Ti (lower in r²SCAN+rVV10 than its usual form), bcc Ta and trigonal Se."], "structure": {"cell": {"a": 13.824, "b": 3.515, "c": 6.101, "beta": 116.33}, "sites": [["Ti", "2a", 0, 0, 0], ["Ta", "2d", 0, 0.5, 0.5], ["Se", "4i", 0.1284, 0, 0.4592], ["Se", "4i", 0.3738, 0, 0.0381]], "relaxed_in": "r²SCAN+rVV10", "before_relaxation": {"source": "a calculated one from the Open Quantum Materials Database", "space_group": "C2/m", "cell": {"a": 14.439, "b": 3.506, "c": 6.075, "beta": 114.78}, "sites": [["Ti", "2a", 0, 0, 0], ["Ta", "2d", 0, 0.5, 0.5], ["Se", "4i", 0.1238, 0, 0.4525], ["Se", "4i", 0.3785, 0, 0.0424]]}}, "values": {"formation_energy_eV_per_atom": -1.119, "energy_above_hull_meV_per_atom": 3, "cohesive_energy_eV_per_atom": 5.13, "band_gap_eV": 0.0, "states_at_fermi_level_per_eV_per_atom": 0.38, "unenhanced_sommerfeld_coefficient_mJ_per_K2_per_mol_of_atoms": 0.9, "density_g_per_cm3": 6.81, "volume_Å3_per_atom": 22.14, "magnetic_order": "none", "formation_energy_with_spin_orbit_eV_per_atom": -1.117, "band_gap_with_spin_orbit_eV": 0.0, "states_at_fermi_level_with_spin_orbit_per_eV_per_atom": 0.39, "dimensions_of_bonding": 2, "is_polar": false, "nearest_neighbours_Å": {"Ti–Se": 2.56, "Ta–Se": 2.57}, "neighbours": {"Ti": "6 Se (4 at 2.56 and 2 at 2.57 Å) [TiSe₆ octahedron, angles 86 to 94°]", "Ta": "6 Se (2 at 2.57 and 4 at 2.59 Å) [TaSe₆ octahedron, angles 86 to 94°]", "Se1": "1 Ti at 2.57 Å and 2 Ta at 2.59 Å", "Se2": "2 Ti at 2.56 Å and 1 Ta at 2.57 Å"}, "shortest_distances_of_other_pairs_Å": {"Ti–Ti": 3.51, "Ta–Ta": 3.51, "Ti–Ta": 3.52}, "lowest_mixture_of_other_formulas": [{"formula": "Ti2TaSe6", "space_group": "P-31m", "share_of_atoms": 0.75, "formation_energy_eV_per_atom": -1.183, "structure_is_by_analogy": true}, {"formula": "TaSe2", "space_group": "P6_3/mmc", "share_of_atoms": 0.25, "formation_energy_eV_per_atom": -0.938, "structure_is_from": "the Materials Project"}], "energy_above_that_mixture_meV_per_atom": 3}, "notes_on_the_results": {"notes": ["Through its 6 Se, Ti shares edges with 2 Ti and 4 Ta. Through its 6 Se, Ta shares edges with 4 Ti and 2 Ta.", "The strongest bonds, judged by their lengths, form layers, and the shortest contact between those is Se–Se at 3.63 Å.", "Another structure of this formula, one from the Materials Project in space group P2/m, is level with the crystal, and has nearly the same volume.", "No lower state came from starting with parallel or opposed spins."]}, "run_times": {"relaxation_and_ground_state": ["The learned potential PET-MAD, first guess at the structure, which DFT may not use (6 atoms): 15 s on 4 vCPUs (Intel Xeon).", "r²SCAN+rVV10 single point, 6 runs (6 atoms): from 12 s (64 k-points, spin-polarised) to 20 s (240 k-points, spin-polarised, light settings) on 4 vCPUs (AMD EPYC), summing to 93 s.", "r²SCAN+rVV10 single point, 4 runs (12 atoms, spin-polarised, light settings): from 10 s (144 k-points) to 14 s (120 k-points) on 16 vCPUs (AMD EPYC), summing to 50 s.", "r²SCAN+rVV10 relaxation, 2 runs (6 atoms): 12 s (288 k-points, 8 steps) and 17 s (648 k-points, 5 steps) on 16 vCPUs (AMD EPYC).", "r²SCAN+rVV10 single point with band energies (6 atoms, 384 k-points, bands at 414 k-points): 11 s on 16 vCPUs (AMD EPYC).", "r²SCAN+rVV10 single point with density of states (6 atoms, 135 k-points, 1,080-point k-mesh for the density of states): 7 s on 16 vCPUs (AMD EPYC).", "r²SCAN+rVV10+SOC single point with density of states (6 atoms, 135 k-points, 1,080-point k-mesh for the density of states): 27 s on 16 vCPUs (AMD EPYC).", "Together these used 40 vCPU-minutes."]}}